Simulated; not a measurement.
{"formula": "SrLaAgSe2S", "space_group": "Cmcm", "property": "phonon spectrum", "method": {"name": "harmonic phonons by finite displacements in r²SCAN+rVV10", "program": "Our DFT code for the forces and phonopy 4.13 for the interpolation, with our own scripts for the force constants and sums", "known_error": "In our tests of r²SCAN, 11 of 136 crystals with a measured structure had an imaginary mode, and in 7 crystals whose lowest mode was at 20i to 73i cm⁻¹, VASP's lay within 9 cm⁻¹ of it."}, "notes": ["The force constants are from frozen waves at 6 distinct wavevectors, on a superlattice that is at least 8 Å across.", "The LO–TO splitting is from Born charges and ε∞ found by perturbation theory in our DFT code with r²SCAN.", "The optical frequencies at Γ are without the shift of the longitudinal modes.", "The zone's boundary is listed only where a wave doubles the cell.", "The dispersion's lines are in the reciprocal axes of the conventional cell, and run from Γ up to the wave that doubles the primitive cell. A point with * is interpolated, which is least sure for the lowest branches, and can make a real mode imaginary. At ζ = 0 the longitudinal modes have their shift for that direction. On a superlattice under 10 Å across, a low mode with * can be off by half or more, as one was in our test of HfVGe.", "A negative frequency is an imaginary one.", "Wavevectors q are in the reciprocal axes of the conventional cell. After ≡ comes the shortest equivalent one.", "The remaining notes are on the crystal's structure and ground state.", "r²SCAN+rVV10 puts Cu's and Ag's filled d levels too high, so such a compound's gap is typically 0.6 to 1.1 eV too narrow, and can close."], "caution": "Some of these results are doubtful; see the notes after them.", "structure": {"cell": {"a": 4.251, "b": 13.63, "c": 10.77}, "sites": [["Ag", "4c", 0, 0.4772, 0.25], ["Sr", "4c", 0, 0.7426, 0.25], ["La", "4a", 0, 0, 0], ["Se", "8f", 0, 0.352, 0.065], ["S", "4c", 0, 0.0852, 0.25]], "relaxed_in": "r²SCAN+rVV10", "starting_structure": "a calculated one from the Open Quantum Materials Database"}, "values": {"has_imaginary_modes": true, "most_imaginary_frequency_cm-1": -8, "most_imaginary_at": "q = (1, 0, 0) ≡ (0, 1, 0)", "highest_frequency_cm-1": 263, "optical_frequencies_at_gamma_cm-1": [50, 58, 60, 61, 65, 71, 76, 83, 83, 84, 92, 96, 107, 115, 120, 125, 126, 126, 133, 134, 134, 146, 169, 172, 176, 176, 178, 205, 223, 224, 229, 231, 249], "highest_longitudinal_frequency_at_gamma_cm-1": 256, "frequencies_at_zone_boundary_cm-1": {"q = (1, 0, 0) ≡ (0, 1, 0)": [-8, 43, 45, 58, 60, 60, 63, 63, 63, 69, 72, 84, 91, 93, 97, 101, 115, 115, 122, 128, 130, 133, 136, 137, 155, 162, 168, 172, 184, 187, 209, 223, 225, 241, 244, 247], "q = (0, 0, 1/2)": [26, 26, 34, 34, 51, 51, 70, 70, 73, 73, 88, 88, 88, 88, 106, 106, 116, 116, 122, 122, 131, 131, 138, 138, 166, 166, 172, 172, 177, 177, 223, 223, 229, 229, 252, 252], "q = (1, 0, 1/2) ≡ (0, 1, 1/2)": [36, 36, 52, 52, 59, 59, 63, 63, 65, 65, 87, 87, 89, 89, 94, 94, 119, 119, 120, 120, 131, 131, 143, 143, 152, 152, 166, 166, 189, 189, 224, 224, 227, 227, 249, 249], "q = (1/2, 1/2, 0)": [58, 59, 60, 63, 65, 66, 70, 73, 76, 76, 87, 93, 97, 100, 102, 111, 117, 125, 131, 136, 139, 139, 140, 141, 149, 162, 168, 170, 178, 180, 202, 226, 229, 238, 257, 262], "q = (1/2, 1/2, 1/2)": [60, 60, 62, 62, 67, 67, 71, 71, 74, 74, 93, 93, 101, 101, 103, 103, 121, 121, 131, 131, 138, 138, 143, 143, 153, 153, 170, 170, 180, 180, 220, 220, 230, 230, 259, 259]}, "dispersion_cm-1": {"(ζ, 0, 0)": {"ζ = 0": [0, 0, 0, 50, 58, 60, 61, 65, 72, 76, 83, 83, 84, 92, 96, 107, 115, 120, 125, 126, 126, 134, 134, 146, 169, 172, 173, 176, 176, 178, 205, 223, 229, 231, 249, 256], "ζ = 1/2*": [58, 59, 61, 64, 66, 66, 70, 73, 75, 76, 87, 94, 95, 100, 103, 109, 117, 126, 131, 137, 137, 139, 140, 142, 148, 162, 168, 170, 178, 180, 202, 226, 229, 238, 257, 262], "ζ = 1": [-8, 43, 45, 58, 60, 60, 63, 63, 63, 69, 72, 84, 91, 93, 97, 101, 115, 115, 122, 128, 130, 133, 136, 137, 155, 162, 168, 172, 184, 187, 209, 223, 225, 241, 244, 247]}, "(0, ζ, 0)": {"ζ = 0": [0, 0, 0, 50, 58, 60, 61, 65, 71, 77, 83, 83, 84, 92, 96, 107, 120, 122, 126, 126, 133, 134, 134, 136, 146, 169, 176, 176, 178, 191, 205, 223, 224, 231, 249, 252], "ζ = 1/2*": [16, 29, 42, 43, 56, 60, 61, 62, 68, 75, 76, 83, 92, 94, 97, 98, 117, 124, 127, 128, 131, 132, 133, 135, 150, 165, 168, 180, 182, 186, 207, 223, 224, 236, 246, 250], "ζ = 1": [-8, 43, 45, 58, 60, 60, 63, 63, 63, 69, 72, 84, 91, 93, 97, 101, 115, 115, 122, 128, 130, 133, 136, 137, 155, 162, 168, 172, 184, 187, 209, 223, 225, 241, 244, 247]}, "(0, 0, ζ)": {"ζ = 0": [0, 0, 0, 51, 58, 60, 61, 65, 71, 76, 83, 84, 92, 93, 96, 107, 115, 120, 125, 126, 126, 133, 134, 146, 158, 170, 172, 176, 176, 178, 223, 224, 229, 231, 249, 253], "ζ = 1/4*": [12, 17, 28, 44, 48, 61, 66, 66, 71, 77, 83, 85, 91, 92, 99, 110, 113, 120, 122, 124, 129, 132, 135, 143, 161, 171, 171, 174, 176, 178, 223, 224, 229, 230, 250, 252], "ζ = 1/2": [26, 26, 34, 34, 51, 51, 70, 70, 73, 73, 88, 88, 88, 88, 106, 106, 116, 116, 122, 122, 131, 131, 138, 138, 166, 166, 172, 172, 177, 177, 223, 223, 229, 229, 252, 252]}}, "density_of_states": {"bin_width_cm-1": 20, "percent_of_modes": [0, 2, 9, 17, 11, 10, 14, 7, 10, 3, 2, 9, 5, 0], "percent_imaginary": "<0.1"}, "mean_frequency_cm-1": null, "zero_point_energy_meV_per_atom": null, "vibrational_entropy_J_per_K_mol_atoms": null, "isochoric_heat_capacity_J_per_K_mol_atoms": null}, "ground_state": {"method": "r²SCAN+rVV10", "program": "our DFT code", "energy_above_hull_meV_per_atom": 26, "magnetic_order": "none"}, "notes_on_the_results": {"notes": ["There are imaginary modes at 1 of the 6 wavevectors that were calculated. The lowest calculated mode is 8i cm⁻¹ at the zone-boundary point q = (1, 0, 0) ≡ (0, 1, 0). It has 35% of its kinetic energy on Se, 33% on Sr and 25% on La. Sr moves furthest. So the crystal would probably distort at 0 K, unless zero-point motion prevents it. Heat can make such a structure stable, which harmonic phonons can't show.", "The sums over the modes don't count as values, since they need every mode to be real. With every imaginary mode taken as a real one of the same size, the sums over the zone give a mean frequency of 129 cm⁻¹, a zero-point energy of 24.0 meV per atom, and at 298 K an entropy of 40.2 and a heat capacity of 24.0 J/(K·mol of atoms). The lowest gap in the spectrum runs from 191 to 202 cm⁻¹."]}, "run_times": {"this_property": ["Our DFT code, r²SCAN+rVV10 single point (12 atoms, 96 k-points): 26 s on 4 vCPUs (AMD EPYC).", "Our DFT code, r²SCAN+rVV10 single point, 55 runs: from 14 s (12 atoms, 96 k-points) to 42 s (24 atoms, 48 k-points) on 16 vCPUs (AMD EPYC), summing to 26 min.", "Our DFT code, r²SCAN DFPT permittivity and Born charges with their ground state (12 atoms, 81 k-points, further k-points of its own for the field's response): 35 s on 16 vCPUs (AMD EPYC).", "phonopy, phonon spectrum and thermal properties from given force constants (12 atoms): 3 s on 4 vCPUs (AMD EPYC).", "phonopy, phonon density of states from given force constants (12 atoms): 2 s on 4 vCPUs (AMD EPYC).", "phonopy, phonon dispersion from given force constants (12 atoms): 2 s on 4 vCPUs (AMD EPYC).", "Together these used 7.1 vCPU-hours."]}}